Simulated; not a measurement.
{"formula": "Au9Ga2Bi", "space_group": "P6/mmm", "property": "Bader charges", "method": {"name": "r²SCAN, with Bader's analysis of the density", "program": "our DFT code", "known_error": "In our tests on over 100 crystals, our DFT code's and VASP's mean charges of an element differed by 0.01 e in the median, and by about 0.3 e at most, in perchlorates, where our DFT code's match a calculation with all the electrons."}, "notes": ["A Bader charge is not an oxidation state: in a salt it's usually smaller, and in an alloy it also counts how the atoms share the space.", "Our own script averages the atoms' charges, and gives any maximum of the density on a bond between two like atoms of a non-metal or metalloid to those atoms.", "Electrons between the atoms, as in an electride, count as an atom's unless the density has a maximum there.", "The values leave out spin–orbit coupling."], "structure": {"cell": {"a": 8.885, "c": 3.251}, "sites": [["Au", "3f", 0.5, 0, 0], ["Au", "6m", 0.1847, 0.3694, 0.5], ["Ga", "2c", "1/3", "2/3", 0], ["Bi", "1a", 0, 0, 0]], "relaxed_in": "r²SCAN", "starting_structure": "a calculated one from the Alexandria database"}, "values": {"mean_charges_e": {"Au": -0.22, "Ga": 0.72, "Bi": 0.54}, "mean_basin_volumes_Å3": {"Au": 19.4, "Ga": 12.0, "Bi": 23.7}}, "ground_state": {"method": "r²SCAN", "program": "our DFT code", "energy_above_hull_meV_per_atom": 65, "magnetic_order": "none"}, "run_times": {"this_property": ["Our DFT code, r²SCAN single point with Bader charges (12 atoms, 540 k-points): 62 s on 4 vCPUs (Intel Xeon)."]}}